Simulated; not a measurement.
{"formula": "Mg3N2", "space_group": "Ia-3", "property": "point defect", "of": {"defect": "Sc on Mg's site"}, "method": {"name": "r²SCAN supercell at one k-point, searched from several starting structures in PBEsol, relaxed in VASP, given its energies by single points in our DFT code, corrected for its size, and set against HSE06's band edges", "program": "VASP 6.6.1 for the supercells' structures, with our DFT code for their energies, our DFT code for the band edges and the permittivity, and pydefect 0.10.1 for the correction", "known_error": "Twenty donors' levels were 0.15 eV from measured ones on average, but the seven deeper than 0.1 eV were 0.4 off and the worst 1.4; formation energies were 0.5 eV off for Schottky and Frenkel pairs, nearly all in halides, and a like calculation of neutral oxygen vacancies was 0.8 eV off. All those tests but the oxygen vacancies' had VASP's energies for the supercells, and not our DFT code's. The cells weren't relaxed again in our DFT code, which would usually change the energies only slightly."}, "notes": ["Charges from +1 to −1 were calculated, in a supercell of 80 atoms whose images lie 9.9 Å apart. There, at one mean-value k-point, away from Γ, VASP relaxed eight defect structures with PBEsol, and then, with r²SCAN, the best at each charge that the defect held. A relaxation stops, often at its first step in the second functional, once it is predicted to gain under 4 meV more in the first or 8 meV in the second, and that gain is counted. One that runs out of steps may have up to 50 meV left. The size correction (after Kumagai and Oba) uses a static permittivity of 9.7.", "Aligned by the mean electrostatic potential, HSE06's valence-band top lies 0.60 eV below r²SCAN's, and its conduction-band bottom 0.06 eV below r²SCAN's, whose gap is 2.21 eV with the supercell's settings. Unless it is said below, a deep level stays put while those edges move, so its depth changes by that edge's shift.", "The remaining notes are on the crystal's structure and ground state.", "The gap in r²SCAN is typically 20 to 30% too narrow, by our tests."], "caution": "Some of these results are doubtful; see the notes after them.", "values": {"host_band_gap_eV": 2.75, "stable_charges": [1, 0], "further_charges_may_be_stable": true, "transition_levels": [{"charges": "+1/0", "above_valence_band_eV": 2.72, "below_conduction_band_eV": 0.03, "kind": "shallow donor"}], "formation_energy_with_fermi_level_at_valence_band_top_eV": {"+1": -1.57, "0": 1.15}, "formation_energy_with_fermi_level_in_mid_gap_eV": -0.2, "growth_for_these_energies": {"favours_the_defect": "most", "chemical_potentials_from_elements_at_0_K_eV": {"Sc": -2.05, "Mg": 0.0}, "in_equilibrium_with": ["elemental Mg", "solid ScN from the Materials Project"]}}, "structure": {"cell": {"a": 9.932}, "sites": [["Mg", "48e", 0.0978, 0.139, 0.6323], ["N", "8a", 0, 0, 0], ["N", "24d", 0.2808, 0, 0.25]], "relaxed_in": "r²SCAN", "starting_structure": "a calculated one from the Materials Project"}, "ground_state": {"method": "r²SCAN", "program": "our DFT code", "energy_above_hull_meV_per_atom": 0, "magnetic_order": "none"}, "notes_on_the_results": {"notes": ["The formation energies and levels are from single points in our DFT code with r²SCAN, at the same k-point, on the structures that VASP relaxed: the perfect cell's and the defect's at a charge of +1. The elements' energies are our DFT code's too, as the chemical potentials are. The structures, the spins, the orbitals that decide which states count and the band masses are VASP's. So are r²SCAN's own gap and band edges above.", "The level (+1/0) is shallow: no deeper state of its electron was found by a search that began in PBEsol, and a hydrogen-like model with a calculated band mass of 0.22 free-electron masses binds it by roughly 0.032 eV.", "At a charge of +1, it has 4 N at 2.12 Å, where Mg had 4 N at 2.08 to 2.17 Å.", "Where Sc has a partly filled d or f shell, its levels are less sure, since r²SCAN misplaces such a shell. At a charge of −1 each of the search's usual starting structures that settled in PBEsol left the extra electrons in its conduction band, which lies too low, or just below it, in an orbital that reaches far from the defect. In the perfect supercell, the best of nine other k-points puts the lowest empty level 1.16 eV higher than the usual one does. So four distorted starting structures were relaxed again at that k-point, whose total energies can't be set against the usual one's. None gave a settled structure with those electrons localised below the usual k-point's conduction band. A DX centre isn't ruled out.", "N₂ is taken as no richer than at 1000 K and 1 bar, and all else is at 0 K. With the Fermi level less than 1.57 eV above the valence-band top its energy is below zero, so it would form until it had pushed the Fermi level back.", "Only the nearest neighbours are listed, so longer bonds may be left out. HSE06 often makes so wide a gap too narrow, by a few tenths of an eV or, in the widest, by over 2 eV, so levels may lie further from one edge or both than is given, and one just inside the true gap may be missed. The edges' error also passes into the formation energies of charged states, and of those with a shallow or localised carrier."]}, "run_times": {"this_property": ["Our DFT code, r²SCAN single point, 3 runs: from 6 s (40 atoms, 3×3×3 k-mesh) to 45 s (80 atoms, 1 k-point, charged cell) on 4 vCPUs (Intel Xeon), summing to 68 s.", "Our DFT code, HSE06 single point with band energies (40 atoms, 3×3×3 k-mesh, bands at 1 k-point): 51 s on 16 vCPUs (AMD EPYC).", "Our DFT code, r²SCAN single point with band energies (40 atoms, 32 k-points, bands at 4 k-points): 11 s on 4 vCPUs (Intel Xeon).", "Our DFT code, r²SCAN DFPT Γ-point phonons, permittivity and Born charges with their ground state (40 atoms, 32 k-points, 32-point k-mesh for the density and further k-points of its own for the field's response): 98 s on 16 vCPUs (AMD EPYC).", "pydefect, finite-size charge corrections, 7 runs: 2 to 3 s each on 4 vCPUs, summing to 15 s.", "Its runs, timed or not, include those on the perfect crystal, and any on an element, but not those behind its hull of competing phases."]}}